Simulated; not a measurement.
{"formula": "LiSn2BrCl4", "space_group": "C2/m", "property": "spin–orbit splittings at the band edges", "method": {"name": "r²SCAN with spin–orbit coupling", "program": "dft", "known_error": "In our tests on 11 semiconductors with no atom heavier than tellurium, r²SCAN's split-off energies were typically 5% under the measured ones (in Carrier and Wei, arXiv:cond-mat/0403409), while its gaps are usually too narrow, and its spin splittings have had only one test against measurement (Sakano et al., arXiv:1205.3005)."}, "notes": ["The bands, and so the gap, were made self-consistent with spin–orbit coupling, with no atom moved.", "The crystal has an inversion, which with time reversal keeps every level twofold, so no band's spins are split.", "Coordinates of k are in the reciprocal axes of the conventional cell.", "The remaining notes are on the crystal's structure and ground state.", "The gap of a halide in r²SCAN+rVV10 is typically 25 to 35% too narrow, by our tests.", "With spin–orbit coupling a gap in r²SCAN+rVV10 is usually too narrow, so it needn't be nearer the real one than the gap without."], "values": {"r²SCAN_gap_without_the_coupling_eV": 2.99, "r²SCAN_gap_with_the_coupling_eV": 2.88, "valence_top_at": "zone-boundary point k = (1, 0, 0)", "conduction_bottom_at": "zone-boundary point k = (1, 0, 0)", "valence_spin_splitting_meV": 0, "valence_spin_splitting_coefficient_α_eV_Å": 0, "conduction_spin_splitting_meV": 0, "conduction_spin_splitting_coefficient_α_eV_Å": 0}, "structure": {"cell": {"a": 12.23, "b": 3.956, "c": 8.868, "beta": 114.95}, "sites": [["Li", "2a", 0, 0, 0], ["Sn", "4i", 0.1904, 0, 0.7324], ["Br", "2d", 0, 0.5, 0.5], ["Cl", "4i", 0.1619, 0, 0.297], ["Cl", "4i", 0.3805, 0, 0.0549]], "relaxed_in": "r²SCAN+rVV10", "starting_structure": "a calculated one from the Alexandria database"}, "ground_state": {"method": "r²SCAN+rVV10", "program": "dft", "energy_above_hull_meV_per_atom": 35, "magnetic_order": "none"}, "notes_on_the_results": {"notes": ["Without the coupling, neither edge is a threefold level that lies clear of the other bands, so no split-off energy is given."]}, "run_times": {"this_property": ["r²SCAN single point, 2 runs (8 atoms): 8 s (54 k-points) and 14 s (240 k-points) on 4 vCPUs (Intel Xeon).", "r²SCAN single point with band energies, 2 runs (8 atoms, 54 k-points): 4 s (bands at 11 k-points) and 9 s (bands at 105 k-points) on 4 vCPUs (AMD EPYC).", "r²SCAN+SOC single point with band energies (8 atoms, 54 k-points, with a search for the band edges over many further k-points): 14 s on 16 vCPUs (Intel Xeon).", "Together these used 6.1 vCPU-minutes."]}}